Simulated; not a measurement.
{"series": "desorption of a radical, as the crystal changes (reaction: Ga(CH₃)₂* → GaCH₃* + CH₃(g); face: (110); cover of the other sites: none; group's atom: the anion; other atom's group: CH₃)", "what_changes": "the crystal", "about": "These values are gathered from the members' own records, and the series may have further members that aren't given here. A pair of members is compared in the methods that have both. The methods disagree on it if two put it in opposite orders, each by more than any stated margin, and it's otherwise too close to tell if one is within that margin. Signs are counted likewise. A percentage is null where the mean size is within the margin. Agreement between methods doesn't show that they're right.", "quantities": [{"quantity": "the desorption energy, in eV", "methods_and_checks": ["Plane-wave PAW DFT on slabs in the DFT code, with no zero-point terms. A learned potential proposed the structures, r²SCAN+rVV10 converged them, and any other method is a single point on those. Too few measurements were found to check this sort of step. Against the measured barrier to methyl's desorption from GaAs(001), whose face and coverage needn't be ours, r²SCAN+rVV10 was 0.37 eV too low (19% of its size). On the same structures the error was 0.26 eV (13%) in HSE06-D3(BJ), 0.36 eV (18%) in rev-vdW-DF2, 0.74 eV (38%) in RPBE. RPBE has no dispersion term, so can put a state that dispersion binds, as it does a large adsorbed molecule, far too high. The methods' agreement is therefore also counted without it."], "members": [{"member": "AlAs, at a surface As atom", "note": "Its own record lists a doubt.", "r²SCAN+rVV10": 2.67, "HSE06-D3(BJ)": 2.92, "rev-vdW-DF2": 2.68, "RPBE": 2.06}, {"member": "GaAs, at a surface As atom", "note": "Its own record lists a doubt.", "r²SCAN+rVV10": 2.65, "HSE06-D3(BJ)": 2.89, "rev-vdW-DF2": 2.6, "RPBE": 1.99}, {"member": "GaP, at a surface P atom", "r²SCAN+rVV10": 2.61, "HSE06-D3(BJ)": 2.82, "rev-vdW-DF2": 2.6, "RPBE": 1.96}, {"member": "GaSb, at a surface Sb atom", "note": "Its own record lists a doubt.", "r²SCAN+rVV10": 2.43, "HSE06-D3(BJ)": 2.71, "rev-vdW-DF2": 2.41, "RPBE": 1.87}, {"member": "InAs, at a surface As atom", "note": "Its own record lists a doubt.", "r²SCAN+rVV10": 2.84, "HSE06-D3(BJ)": 3.06, "rev-vdW-DF2": 2.78, "RPBE": 2.3}, {"member": "InP, at a surface P atom", "note": "Its own record lists a doubt.", "r²SCAN+rVV10": 2.8, "HSE06-D3(BJ)": 3.05, "rev-vdW-DF2": 2.74, "RPBE": 2.1}], "agreement": {"margin": 0.03, "all methods but RPBE": {"on_each_member's_sign": {"agree": 6, "disagree": 0}, "on_each_pair's_order": {"agree": 12, "disagree": 0, "too_close_to_tell": 3}}, "all methods": {"on_each_member's_sign": {"agree": 6, "disagree": 0}, "on_each_pair's_order": {"agree": 12, "disagree": 0, "too_close_to_tell": 3}}, "HSE06-D3(BJ) against r²SCAN+rVV10": {"on_each_member's_sign": {"agree": 6, "disagree": 0}, "on_each_pair's_order": {"agree": 13, "disagree": 0, "too_close_to_tell": 2}, "mean_difference": 0.242, "mean_absolute_difference_as_percent_of_the_mean_size": 9.1, "mean_absolute_difference_in_changes_between_members_as_percent_of_their_mean_size": 17.0}, "rev-vdW-DF2 against r²SCAN+rVV10": {"on_each_member's_sign": {"agree": 6, "disagree": 0}, "on_each_pair's_order": {"agree": 13, "disagree": 0, "too_close_to_tell": 2}, "mean_difference": -0.0317, "mean_absolute_difference_as_percent_of_the_mean_size": 1.3, "mean_absolute_difference_in_changes_between_members_as_percent_of_their_mean_size": 20.1}, "RPBE against r²SCAN+rVV10": {"on_each_member's_sign": {"agree": 6, "disagree": 0}, "on_each_pair's_order": {"agree": 13, "disagree": 0, "too_close_to_tell": 2}, "mean_difference": -0.62, "mean_absolute_difference_as_percent_of_the_mean_size": 23.2, "mean_absolute_difference_in_changes_between_members_as_percent_of_their_mean_size": 43.2}}}]}